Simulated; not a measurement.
{"kind": "the pinning of a ferroelectric domain wall by a point defect", "material": "Hf₀.₅Zr₀.₅O₂ (ordered, in planes that alternate along a)", "phase": "the polar orthorhombic phase (Pca2₁), with its long axis a, its polar and spacer layers of oxygen stacked along b, and its polar axis c. Its non-polar parent is taken as the cubic fluorite", "condition": "on its own relaxed lattice", "wall": "head-to-tail 90° wall on (011), a twin that exchanges b and c, by the operation (a,c,b)", "domains": "B is A under the operation (a,c,b) about a cation's site of the cubic fluorite. The tetragonal pattern is the oxygen columns' alternating shift along a.", "route": "As the wall moves, each oxygen stays within its own tetrahedron of cations.", "defect": "N in place of O, with a charge of −1", "site": "at (0.25, 0.75, 0.75) of the non-polar parent's cell. The oxygen's site has 3 cation neighbours in A and 3 in B", "method": "Plane-wave PAW DFT at 0 K, with no applied field and no zero-point energy, in our DFT code, whose builds are named with the runs below. The main method is r²SCAN+rVV10, on whose forces the structures were relaxed. The periodic cell has 264 sites and two walls, and is 39 Å long. Its vectors are held at the clean cell's, midway through a step. The defect repeats every 8.9 Å along the wall, one to 75 Å², and every energy is for that area. A uniform background balances its charge, with no correction. Its images make a charged sheet, whose field can attract a wall that is more polarisable than a domain. One wall was put at 4 places, 3.6 Å apart. At each, the defect began on its own site, wherever the switching had carried that, and its diffusion wasn't searched. Deep in a domain the defect lies 11.0 Å or more from either wall. Each time DFT relaxed it, the learned potential PET-MAD then relaxed 11 shaken copies, and DFT tried the lowest other forms that it found, and those from the wall's other places, if any. PET-MAD also relaxed up to 14 starts each time with one nearby oxygen moved by about 1 Å. DFT tried up to three low forms from those, and any like forms from the other places, short of a hop, which lowered none of the structures. Switching carries the defect along, and a wall that leaves it behind wasn't calculated. A wall's stated distance leaves out any slide or lean of under a fifth of a step. At its lowest place, the host's moves and any empty site count from a clean cell whose wall lies only about there, which can shift them by 0.1 Å or more. A climbing elastic band joins each place to the next. It began on the clean wall's path, and on another too where PET-MAD found a lower one from other orders of the moving rows. The values in r²SCAN, PBEsol, LDA and HSE06 are single points on the main method's structures, stretched to each one's own lattice, which tend to agree better than separate relaxations would. Our DFT code's energies are on a shifted 2×2×1 k-mesh, at a cutoff of 540 eV (510 in HSE06). Its search for lower electronic states was on for each of those points, which were closed shells, without spin.", "numerical_checks": "For 55 cases in AlN, GaN and ZnO, a cell of 1.5 or 2 times the area, with longer columns, changed 54 bindings by 0.012 eV on average (7% of their mean size, and 0.15 eV at most, though some under 0.04 eV rose by half or more), and one by 0.22 eV, or 46% (GaN's N vacancy with a charge of +3, which took another form in the wider cell). But the barrier through the defect, less the clean wall's, fell in 46 of the 47 that have one, on average by about 100% of its mean size, and in nine enough to change its sign. For three defects in PbTiO₃, at 2.25 times the area, those two changes were 27% and 87%. For six at HfO₂'s Pbca wall, at twice the area, they were 7% and 104%, and for a charged vacancy the second changed sign. At another of HfO₂'s (010) walls three bindings fell by 8 to 38%, most for a charged vacancy that had held the wall partway through a step. So barriers, and such bindings, hold only for the cell that is named. Other walls of fluorites, and the niobates, hadn't been compared so. In 16 cases VASP's bindings on the same structures differed by 4% on average. Three times as many shaken copies changed none of 15 defects in AlN, HfO₂ and PbTiO₃ by over 1 meV, but shakes can miss a lower form altogether. Only fluorites can have had such starts, and the method says if they did. ", "series": ["The head-to-tail 90° wall on (011), a twin that exchanges b and c, by the operation (a,c,b), moving so that each oxygen stays within its own tetrahedron of cations, in Hf₀.₅Zr₀.₅O₂ (ordered, in planes that alternate along a), on its own relaxed lattice, with a defect at (0.25, 0.75, 0.75) of the non-polar parent's cell, in a supercell of 264 sites, changing the defect", "The head-to-tail 90° wall on (011), a twin that exchanges b and c, by the operation (a,c,b), moving so that each oxygen stays within its own tetrahedron of cations, with N in place of O, with a charge of −1, at (0.25, 0.75, 0.75) of the non-polar parent's cell, in a supercell of 264 sites, changing the crystal"], "lab_check": "No measured wall energy, barrier or binding energy was found for HfO₂ or ZrO₂, so these values are unchecked. Of the first twelve 180° walls calculated in Hf₀.₅Zr₀.₅O₂, the main method's lowest is the one that is locally Pbca, which is the one that has been imaged (PMC8814215). That is a weak test, since earlier calculations agree. A preprint's line scans find more La at two of HfO₂'s walls than in the domains (arXiv:2603.15041), and our mark, set beforehand, was that La paired with a vacancy binds by over 0.05 eV at more than half of the walls. It does so at four of the six that were calculated, one of them by only 0.07 eV, and the other two give no binding, since the vacancy hops. That too is weak, as it tests only a sign, and our rule for telling a hop was settled after those runs.", "doubts": ["Some of these results are doubtful; see the notes after them."], "frame": "The wall lies in the xy plane, with the domain A above it and B below, and a step moves it upwards, so that B grows. From the non-polar parent, A's cations are shifted against its anions towards +x, and B's towards −x, and at a 90° wall both towards +z as well. A row is a line of atoms along x.", "meanings": "The binding energy is how far the lowest of the wall's places lies below the defect deep in the domain that it prefers. It's about zero or negative for a defect that repels the wall. It's counted from the named site, and another may be far lower even in a domain. The highest climb is the largest rise from any place to a later one as the wall passes, where steps beyond those calculated are taken to have the clean barrier.", "binding_energy_eV": {"r²SCAN+rVV10": 0.111, "r²SCAN": 0.103, "PBEsol": 0.114, "LDA": 0.128, "HSE06": 0.13}, "energy_deep_in_B_less_that_deep_in_A_eV": {"r²SCAN+rVV10": 0.0, "r²SCAN": -0.002, "PBEsol": -0.001, "LDA": 0.001, "HSE06": -0.006}, "clean_wall's_barrier_eV": {"r²SCAN+rVV10": 0.067, "r²SCAN": 0.054, "PBEsol": 0.068, "LDA": 0.088, "HSE06": 0.041}, "highest_climb_to_pass_the_defect_upwards_and_downwards_eV": {"r²SCAN+rVV10": [0.178, 0.21], "r²SCAN": [0.157, 0.187], "PBEsol": [0.182, 0.212], "LDA": [0.218, 0.242], "HSE06": [0.171, 0.201]}, "agreement": "The methods agree on the sign of the defect's binding energy to the wall, and span 21% of the largest value. The methods agree on the sign of the highest climb to pass the defect, in the harder direction, less the clean wall's barrier, and span 18% of the largest value.", "as_the_wall_passes": {"states": ["defect deep in A", "wall 3.9 Å below the defect", "top of band 1", "wall 0.3 Å below the defect", "top of band 2", "wall 6.8 Å above the defect", "defect deep in B"], "energies_eV": {"r²SCAN+rVV10": [0.0, 0.078, 0.099, -0.111, 0.018, -0.064, 0.0], "r²SCAN": [0.0, 0.066, 0.082, -0.105, 0.014, -0.052, -0.002], "PBEsol": [0.0, 0.069, 0.098, -0.115, 0.03, -0.05, -0.001], "LDA": [0.0, 0.078, 0.113, -0.128, 0.038, -0.063, 0.001], "HSE06": [0.0, 0.064, 0.065, -0.136, -0.006, -0.055, -0.006]}}, "in_r²SCAN+rVV10": {"clean_wall_energy_mJ_per_m2": 290, "single_domain": {"lattice_Å": {"a": 5.251, "b": 5.039, "c": 5.063}, "change_of_polarisation_as_the_wall_passes_by_Berry_phases_µC_per_cm2": 76.5}, "deep_in_A": {"N in place of O": {"distances_to_the_nearest_counter_ions_Å": [2.01, 2.06, 2.07, 3.2], "Bader_charge": -1.69}, "furthest_move_of_a_host_atom": "O, by 0.08 Å"}, "deep_in_B": {"N in place of O": {"distances_to_the_nearest_counter_ions_Å": [2.01, 2.06, 2.07, 3.2], "Bader_charge": -1.69}, "furthest_move_of_a_host_atom": "O, by 0.08 Å"}, "at_the_lowest_of_the_wall's_places": {"N in place of O": {"distances_to_the_nearest_counter_ions_Å": [2.04, 2.07, 2.24, 2.39], "Bader_charge": -1.73}, "furthest_move_of_a_host_atom": "O, by 0.16 Å"}}, "from_the_last_filled_level_to_the_first_empty_one_on_the_k-mesh_deep_in_A_deep_in_B_and_at_the_lowest_place_eV": {"about": "The charged sheet bends the bands across this cell, which can narrow these by 1 eV or more, and in a squat cell its images can widen them. So they're neither the crystal's gap nor a lone defect's level.", "r²SCAN+rVV10": [3.38, 3.39, 3.67], "HSE06": [4.27, 4.27, 4.63], "with_the_walls_and_no_defect": {"r²SCAN+rVV10": 4.63, "HSE06": 5.75}}, "structure_in_r²SCAN+rVV10": {"about": "The atoms within 3.9 Å of the defect at the lowest of the wall's places, in Å from it.", "atoms": ["N 0.000 0.000 0.000", "Hf -0.220 -1.081 -1.713", "Hf 0.091 -0.795 1.913", "Zr -1.694 1.466 0.141", "Zr 1.749 1.629 0.088", "O -0.020 2.530 -0.480", "O 1.538 0.790 1.914", "O -1.933 0.502 -1.687", "O -1.790 0.458 1.979", "O -0.006 -2.808 -0.476", "O 1.758 -1.855 1.463", "O 2.247 0.894 -1.866", "O -1.560 -2.129 1.715", "O 1.775 -1.760 -2.146", "O -0.017 0.232 -3.368", "O -2.014 -2.128 -1.946", "O 3.516 0.093 0.191", "O -3.641 0.092 0.197", "O 0.002 0.186 3.832", "O -1.554 3.114 1.720"]}, "notes_on_the_results": {"doubts": ["The potential steps by 0.17 V at the wall, and the periodic cell distorts that, which can move this charged defect's energies by about 0.08 eV.", "At 1 of its places the flat wall was no minimum, and all or part of it moved with no barrier."]}, "run_times": ["r²SCAN+rVV10 relaxation of the unit cell in our DFT code, with starts or steps proposed by the learned potential PET-MAD, and its Berry phases (12 atoms): 67 s on 8 vCPUs (AMD EPYC).", "r²SCAN+rVV10 relaxations and elastic bands of a clean wall in our DFT code, with starts or steps proposed by the learned potential PET-MAD and a rough term for long-range fields (132 atoms): 2,234 s on 16 vCPUs (AMD EPYC).", "r²SCAN+rVV10 single points in our DFT code, with a search for lower electronic states, 3 runs (132 to 264 atoms): 2,261 to 3,320 s each on 16 vCPUs (AMD EPYC, Intel Xeon).", "r²SCAN+rVV10 relaxations and elastic bands of the clean wall in the defect's cell, in our DFT code, with starts or steps proposed by the learned potential PET-MAD (264 atoms): 5,645 s on 32 vCPUs (Intel Xeon).", "r²SCAN+rVV10 relaxations of the defect with the wall at one place, in our DFT code, with starts or steps proposed by the learned potential PET-MAD, 6 runs (264 atoms): 353 to 2,247 s each on 16 vCPUs (AMD EPYC, Intel Xeon).", "r²SCAN+rVV10 relaxations in our DFT code, where the defect's forms at the wall's places differed, from each other's (264 atoms): 2,756 s on 16 vCPUs (AMD EPYC).", "a search by the learned potential PET-MAD for forms of the defect with one anion moved far, and r²SCAN+rVV10 relaxations in our DFT code of any low ones, 6 runs: 170 to 268 s each on 16 vCPUs (AMD EPYC, Intel Xeon).", "r²SCAN+rVV10 elastic bands of one step of the wall, in our DFT code, with starts or steps proposed by the learned potential PET-MAD, 2 runs (264 atoms): 8,830 to 11,596 s each on 16 vCPUs (Intel Xeon).", "r²SCAN relaxation of the unit cell in our DFT code, with starts or steps proposed by the learned potential PET-MAD, and its Berry phases (12 atoms): 382 s on 8 vCPUs (Intel Xeon).", "r²SCAN single points in our DFT code, with a search for lower electronic states, 2 runs (264 atoms): 1,920 to 4,523 s each on 16 vCPUs (AMD EPYC, Intel Xeon).", "PBEsol relaxation of the unit cell in our DFT code, with starts or steps proposed by the learned potential PET-MAD, and its Berry phases (12 atoms): 91 s on 8 vCPUs (AMD EPYC).", "PBEsol single points in our DFT code, with a search for lower electronic states, 2 runs (264 atoms): 416 to 861 s each on 16 vCPUs (AMD EPYC).", "LDA relaxation of the unit cell in our DFT code, with starts or steps proposed by the learned potential PET-MAD, and its Berry phases (12 atoms): 161 s on 8 vCPUs (Intel Xeon).", "LDA single points in our DFT code, with a search for lower electronic states, 2 runs (264 atoms): 632 to 744 s each on 16 vCPUs (AMD EPYC).", "HSE06 relaxation of the unit cell in our DFT code, with starts or steps proposed by the learned potential PET-MAD (12 atoms): 289 s on 8 vCPUs (Intel Xeon).", "HSE06 single points in our DFT code, with a search for lower electronic states, 2 runs (264 atoms): 8,632 to 11,070 s each on 32 vCPUs (AMD EPYC, Intel Xeon)."]}